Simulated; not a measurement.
{"formula": "ScFe4Sn", "space_group": "F-43m", "property": "magnetic moments under pressure", "method": {"name": "r²SCAN, from cells of slightly less and more volume with the shape and atoms relaxed, at 0 K", "program": "dft", "known_error": "In our tests of r²SCAN on three strongly magnetic metals, the net moment's fall with pressure was within 12% of the measured one in two of them, but three times too small in YFe₂, and in 29 crystals whose d ln m/d ln V was 1 or more, another meta-GGA found no magnetic order in half, and typically differed by a factor of two in the rest."}, "notes": ["The values leave out spin–orbit coupling.", "The remaining notes are on the crystal's structure and ground state.", "r²SCAN puts the magnetic metals Cr, Fe and Co too low in energy beside many of their compounds, so one that has been made can seem unstable, most of all where that element is among its competing phases.", "r²SCAN can give a metal moments that are too large, or that the real one lacks, and can choose the wrong order."], "caution": "Some of these results are doubtful; see the notes after them.", "structure": {"cell": {"a": 7.101}, "sites": [["Sc", "4a", 0, 0, 0], ["Fe", "16e", 0.626, 0.626, 0.626], ["Sn", "4c", 0.25, 0.25, 0.25]], "relaxed_in": "r²SCAN", "starting_structure": "a calculated one from the Alexandria database"}, "values": {"log_moment_slope_with_log_volume": 1.1, "hydrostatic_bulk_modulus_GPa": 78.0}, "ground_state": {"method": "r²SCAN", "program": "dft", "energy_above_hull_meV_per_atom": 120, "magnetic_order": "ferromagnetic"}, "notes_on_the_results": {"notes": ["With 2% less and more volume (steps of 0.02 in ln V), and the shape and atoms relaxed, in the same magnetic order, the pressure changes by +1.31 and −1.80 GPa, which is a bulk modulus of 78.0 GPa.", "The integral of the spin density's size, which is 2.09 μB per atom, changes by −2.68% when squeezed and by +1.70% when stretched, so d ln m/d ln V is 1.10. The net moment changes by −0.487 and +0.310 μB per formula unit.", "Its elastic constants give a hydrostatic bulk modulus of 61.7 GPa instead, so the modulus and any slopes are rough."]}, "run_times": {"this_property": ["r²SCAN relaxation in a fixed cell, 3 runs (6 atoms, 1,024 k-points, spin-polarised): from 7 s (2 steps) to 10 s (3 steps) on 16 vCPUs (AMD EPYC), summing to 25 s."]}}